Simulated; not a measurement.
{"formula": "K2CrU2Se6", "space_group": "C2/m", "property": "effective masses", "method": {"name": "r²SCAN+rVV10 without spin–orbit coupling or phonons, as the bare bands' conductivity masses, averaged over each edge's carriers at 300 K", "program": "The DFT code and BoltzTraP2 26.3.1", "known_error": "Our tests don't cover masses that fail their checks, or that are from a gap under 0.1 eV."}, "notes": ["In reality an actinide's 5f bands are much changed by spin–orbit coupling and by correlation, which are left out, so the figures for any edge that is made of them are only a rough guide.", "The remaining notes are on the crystal's structure and ground state.", "A partly filled 5f shell has several states in r²SCAN, and a calculation can end in one that is up to 0.1 eV per atom above the lowest, with another gap and another ranking of the magnetic orders.", "The ground state's moments on uranium are the spins alone, without the orbital moments that spin–orbit coupling brings. The real moments on uranium, and their order, may be quite different, or they may vanish.", "r²SCAN puts the filled 5f levels of uranium too high and the empty ones too low, so the real gap may be much wider than r²SCAN's.", "The ground state's two gaps alone don't show whether spin–orbit coupling has inverted the bands.", "r²SCAN+rVV10 can choose the wrong magnetic order, or give one to a crystal that really has none."], "caution": "Some of these results are doubtful; see the notes after them.", "values": {"electron_mass_mₑ": null, "hole_mass_mₑ": null}, "structure": {"cell": {"a": 7.112, "b": 12.001, "c": 8.052, "beta": 107.58}, "sites": [["K", "4g", 0, 0.1726, 0], ["Cr", "2c", 0, 0, 0.5], ["U", "4h", 0, 0.3328, 0.5], ["Se", "4i", 0.2383, 0, 0.3039], ["Se", "8j", 0.2237, 0.1541, 0.7]], "relaxed_in": "r²SCAN+rVV10", "starting_structure": "a calculated one from the Alexandria database"}, "ground_state": {"method": "r²SCAN+rVV10", "program": "dft", "energy_above_hull_meV_per_atom": 59, "magnetic_order": "ferromagnetic", "kind_of_order_is_decided_in_this_method": false}, "notes_on_the_results": {"notes": ["Carrier masses, by BoltzTraP2 on the DFT code's bands in r²SCAN+rVV10 without spin–orbit coupling, whose gap is 0.06 eV. They are averaged over the carriers in all of a band edge's valleys at 300 K, with one relaxation time. Below, k is in the reciprocal axes of the conventional cell. The figures in these notes are only a guide, and aren't given as values.", "Electrons, whose edge lies at the zone-boundary point k = (0.5, 0.5, −0.5): 0.73 mₑ along b, 2.05 at 5° from a and 19.2 at 5° from the normal to the ab plane, with a harmonic mean of 1.57. Their density-of-states mass, that of one band with both spins which would hold as many carriers as all their valleys do, is 2.22 mₑ. At the edge's own wavevector, the next band of its spin lies 0.42 eV higher. Among the states within 0.1 eV of the edge, that vertical distance falls to about 0.19 eV. The other spin's edge lies about 1.05 eV higher.", "Holes, whose edge lies at a point near k = (0.11, 1, 0.13): 3.87 mₑ along b, 4.86 along a and 40.4 normal to the ab plane, with a harmonic mean of 6.13. Their density-of-states mass, that of one band with both spins which would hold as many carriers as all their valleys do, is 6.37 mₑ. At the edge's own wavevector, the next band of its spin lies 0.32 eV lower. Among the states within 0.1 eV of the edge, that vertical distance falls to about 0.19 eV. The other spin's edge lies about 1.54 eV lower.", "With a gap under 0.1 eV the masses are unsure, since a slight error in the levels could close it, or change a light mass greatly.", "The remaining notes are on the crystal's structure and ground state.", "The magnetic order is undecided, since the lowest states are too close to rank with confidence."]}, "run_times": {"this_property": ["r²SCAN+rVV10 single point with band energies, 6 runs (11 atoms, 288 k-points, spin-polarised): from 4.0 min (bands at 55 k-points) to 9.4 min (bands at 320 k-points) on 16 vCPUs (Intel Xeon), summing to 35 min.", "BoltzTraP2, band interpolation and Boltzmann transport (11 atoms, 8 bands, 572 irreducible k-points): 8 s on 4 vCPUs (AMD EPYC).", "Together these used 9.4 vCPU-hours."]}}